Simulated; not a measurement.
{"formula": "YW2Fe10", "space_group": "Immm", "property": "magnetocrystalline anisotropy and orbital moments", "method": {"name": "r²SCAN with spin–orbit coupling, in the projected form, by second variation, summed by tetrahedra, without the spins' canting", "program": "dft", "known_error": "On 20 ferromagnetic metals in our tests, given their measured structures and orders, it had the measured easy direction for 16 and the anisotropy constant within a factor of two for 10, but another order can reverse its sign. r²SCAN has no unique form for spins that can tilt. On 60 random magnets with small cells, in the DFT code but with smearing, older PAW data and coarser k-meshes, the spin–orbit part in its multicollinear form, which we trust less, differed from the projected form's by a median of 21%, and had the other sign for 6."}, "notes": ["The anisotropy field is 2K/M, the magnetic hardness is √(K/μ₀M²), and the bound on the energy product is for a coercivity as large as that field.", "With so heavy an element, second variation can be a third off a self-consistent result.", "The anisotropy is for 0 K, and includes the dipolar energy. We haven't tested the orbital moments against measurements.", "An element's sites are numbered as they come in the structure.", "The remaining notes are on the crystal's structure and ground state.", "r²SCAN puts the magnetic metals Cr, Fe and Co too low in energy beside many of their compounds, so one that has been made can seem unstable, most of all where that element is among its competing phases.", "r²SCAN can give a metal moments that are too large, or that the real one lacks, and can choose the wrong order."], "structure": {"cell": {"a": 4.804, "b": 8.665, "c": 8.541}, "sites": [["Y", "2a", 0, 0, 0], ["W", "4g", 0, 0.3579, 0], ["Fe", "4h", 0, 0.2712, 0.5], ["Fe", "4i", 0, 0, 0.3567], ["Fe", "4j", 0.5, 0, 0.2108], ["Fe", "8k", 0.25, 0.25, 0.25]], "relaxed_in": "r²SCAN", "starting_structure": "a calculated one from the Materials Project"}, "values": {"anisotropy_constant_MJ_per_m3": 0.65, "anisotropy_energy_meV_per_magnetic_atom": 0.072, "easy_axis": "c", "hard_axis": "b", "direction_is_clear_of_the_k_point_error": true, "anisotropy_field_T": 1.1, "magnetic_hardness_parameter": 0.59, "bound_on_the_energy_product_kJ_per_m3": 462, "spin_magnetisation_T": 1.52, "orbital_moments_μB": {"spins along c": {"Y": -0.016, "W": 0.04, "Fe1": 0.077, "Fe2": 0.058, "Fe3": 0.046, "Fe4": 0.041}, "spins along a": {"Y": -0.016, "W": 0.048, "Fe1": 0.036, "Fe2": 0.049, "Fe3": 0.061, "Fe4": 0.058}}}, "ground_state": {"method": "r²SCAN", "program": "dft", "energy_above_hull_meV_per_atom": 84, "magnetic_order": "ferromagnetic"}, "notes_on_the_results": {"notes": ["Spin–orbit coupling is added to the collinear state by second variation. In r²SCAN the spin moments within atomic spheres are Y −0.30, W −0.38, Fe1 2.57, Fe2 2.96, Fe3 2.87, Fe4 2.45 μB. The magnetic atoms are taken to be those of Fe1, Fe2, Fe3 and Fe4.", "The easiest direction is c. Spins along a cost 0.072 meV per magnetic atom more, and along b, the hardest, 0.473. The barrier between the first two is K = 0.65 MJ/m³, to within about 0.05 from the k-points and how they are summed.", "In meV per magnetic atom, the energy along a less that along c is made of +0.065 from spin–orbit coupling in second variation with smearing, +0.011 from removing the smearing and −0.005 from the dipolar fields between the atoms (without a sample's shape). Half the change in each element's spin–orbit energy is Y −0.025, W +0.061, Fe +0.037. That splits what two elements cause together equally between them, and would add up to the first part if second order were exact.", "Orbital moments are means over a site's atoms, projected on orthogonalised (Löwdin) atomic orbitals, in second variation, and positive where parallel to the atom's spin.", "The dipolar part is summed over the spin density of the run without spin–orbit coupling. It leaves out each atom's field on itself, taking an atom to be all the points that lie nearest to it.", "In its projected form, r²SCAN sees the spin density only along the direction that is being tested, so a tilt of the spins away from that direction has no exchange field. Symmetry lets the spins cant when they lie along some of these directions. The projected form leaves out the energy of that canting, which can exceed the whole anisotropy, and reverse its sign.", "The finest k-mesh has 2,592 points. The directions' energies are summed on it by tetrahedra, which have no smearing but converge more slowly with the k-mesh. The density, the spin and orbital moments and the elements' shares have a Gaussian smearing of 0.1 eV. The PAW data and the cutoff, of 561 eV, are the defaults of the DFT code."]}, "run_times": {"this_property": ["r²SCAN single point (13 atoms, 324 k-points, spin-polarised): 3.2 min on 8 vCPUs (Intel Xeon).", "NumPy and SciPy, dipolar sum over the spin density: 9 s on 8 vCPUs (Intel Xeon).", "r²SCAN single point with force-theorem magnetic anisotropy, continued from the converged state (13 atoms, 324 k-points, 2,592-point k-mesh for the non-self-consistent bands, spin-polarised): 19 min on 8 vCPUs (Intel Xeon).", "Together these used 3.0 vCPU-hours."]}}